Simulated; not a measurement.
{"formula": "BaCuTeF", "space_group": "P4/nmm", "property": "large polarons", "method": {"name": "r²SCAN, by Fröhlich's model and Feynman's solution of it, from the band masses, the Born charges and the vibrations at Γ", "program": "dft", "known_error": "In our tests on six simple semiconductors and halides, the electrons' coupling lay within 20% of the value that follows from measurements in five (listed by Devreese, arXiv:cond-mat/0004497) and was half of it in CuCl (whose measured phonon we took from memory), and holes, edges of d or f bands and compounds of Pb, Bi or Po weren't tested."}, "notes": ["Spin–orbit coupling is left out. Where the edge is made of the p, d or f levels of Te, it can change a mass severalfold, and the other values change with the mass.", "Masses are in electron masses, at the polar phonons' energy from each band edge, and α is the Fröhlich coupling. The model leaves out short-range forces, which can trap a carrier whatever its α.", "The remaining notes are on the crystal's structure and ground state.", "r²SCAN puts Cu's and Ag's filled d levels too high, so such a compound's gap is typically 0.6 to 1.1 eV too narrow, and can close.", "With spin–orbit coupling a gap in r²SCAN is usually too narrow, so it needn't be nearer the real one than the gap without."], "caution": "Some of these results are doubtful; see the notes after them.", "values": {"electron_frohlich_coupling": null, "electron_polaron_binding_meV": null, "electron_polaron_mass_m_e": null, "hole_frohlich_coupling": null, "hole_polaron_binding_meV": null, "hole_polaron_mass_m_e": null, "mean_longitudinal_polar_phonon_meV": null}, "structure": {"origin_choice": 2, "cell": {"a": 4.422, "c": 9.415}, "sites": [["Ba", "2c", 0.25, 0.25, 0.3433], ["Cu", "2a", 0.75, 0.25, 0], ["Te", "2c", 0.25, 0.25, 0.8401], ["F", "2b", 0.75, 0.25, 0.5]], "relaxed_in": "r²SCAN", "starting_structure": "a calculated one from the Materials Project"}, "ground_state": {"method": "r²SCAN", "program": "dft", "energy_above_hull_meV_per_atom": 0, "magnetic_order": "none"}, "notes_on_the_results": {"notes": ["A vibration at Γ is imaginary, at 26i cm⁻¹, so the crystal would distort. That vibration's kinetic energy is 60% Cu and 37% Te.", "ε∞ is 6.14. What follows is for the undistorted crystal, and leaves out any vibration that stays imaginary with the long wave's own field. By the others, 1/ε∞ − 1/ε₀, as a mean over directions, is 0.0868. The longitudinal polar modes that screen most lie between 15 and 39 meV. Of all this, only ε∞ counts as a value.", "Electrons, at Γ: the conductivity mass is 0.33, and α uses ⟨√m⟩² = 0.38. Summed over the polar modes, α is 1.35, and with a mean phonon of 25 meV the length √(ħ/2mω) is 20.0 Å. The polaron is bound by 34.6 meV, and its mass is 0.44. With the band's anisotropy, the coupling is taken to add to the polaron's mass as α = 1.48 would in a round band. By direction and band, the masses run from about 0.24 to 1.3 or more, so one mass stands for them only roughly. None of these numbers for the electrons counts as a value, since the crystal would distort.", "Holes, at Γ: the conductivity mass is 1.2, and α uses ⟨√m⟩² = 1.2, over 2 bands. Summed over the polar modes, α is 2.50, and with a mean phonon of 26 meV the length √(ħ/2mω) is 11.3 Å. The polaron is bound by 66.3 meV, and its mass is 4.4. With the band's anisotropy, the coupling is taken to add to the polaron's mass as α = 4.84 would in a round band. The bands' mixing, which is left out, would make the polaron heavier. By direction and band, the masses run from about 0.23 to 140 or more, so one mass stands for them only roughly. None of these numbers for the holes counts as a value, since the crystal would distort, and since in some directions their band turns back short of the energy at which its mass is fitted, which can make the conductivity mass several times too light.", "With so narrow a calculated gap, ε∞ and a light band's mass can be far off, and the polarons' values with them."]}, "run_times": {"this_property": ["r²SCAN DFPT Γ-point phonons, permittivity and Born charges with their ground state (8 atoms, 128 k-points, 128-point k-mesh for the density and further k-points of its own for the field's response): 55 s on 16 vCPUs (AMD EPYC).", "r²SCAN single point with band energies (8 atoms, 75 k-points, bands at 49 k-points): 9 s on 4 vCPUs (AMD EPYC).", "Together these used 15 vCPU-minutes."]}}